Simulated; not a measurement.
{"formula": "PbMn2I8", "space_group": "C2/m", "property": "electric field gradients and quadrupole couplings", "method": {"name": "r²SCAN+U+rVV10 (U = 1.7 eV on Mn)", "program": "dft", "known_error": "In our tests on 74 crystals, none a known magnet or with a U, 83 quadrupole couplings lay typically 10% from the measured ones, but small ones can be far off, and in four salts with nearly degenerate d orbitals Fe's Mössbauer splittings were mostly 1.6 to 3 times too large."}, "notes": ["The gradients are for atoms at rest. Vzz is the tensor's principal value of largest size. A coupling is the size of eQVzz/h, for the isotope's tabulated quadrupole moment Q (Stone, IAEA, INDC(NDS)-0833, 2021). A site's number counts its element's sites in the structure's order.", "Spin–orbit coupling is left out, which can move the gradients at and beside Pb and I. In our tests it moved some heavy elements' by next to nothing, and Bi's in Bi₂Se₃ by over half.", "We haven't compared a gradient at Pb with measurement, so the known error doesn't cover it.", "The gradients are those of the magnetic state, whose order, uneven filling of the orbitals or slight distortion can give a site a gradient or an asymmetry that the structure's symmetry forbids. Where it makes a site's atoms differ, the largest is given. An NQR line leaves out the hyperfine field of that order, which would split it.", "The remaining notes are on the crystal's structure and ground state.", "In our tests on five chlorides and bromides, the gap in r²SCAN with a U was up to 1.5 eV too narrow.", "r²SCAN+U+rVV10 can choose the wrong magnetic order, or give one to a crystal that really has none."], "caution": "Some of these results are doubtful; see the notes after them.", "structure": {"cell": {"a": 12.432, "b": 11.471, "c": 7.293, "beta": 109}, "sites": [["Pb", "2a", 0, 0, 0], ["Mn", "4i", 0.1934, 0, 0.6782], ["I", "4i", 0.2452, 0, 0.3451], ["I", "4i", 0.436, 0, 0.8001], ["I", "8j", 0.1061, 0.1895, 0.7873]], "relaxed_in": "r²SCAN+U+rVV10 (U = 1.7 eV on Mn)", "starting_structure": "a calculated one from the Alexandria database"}, "values": {"sites": {"Pb": {"Vzz_1e21_V_per_m2": 14.4, "asymmetry": 0.17}, "Mn": {"Vzz_1e21_V_per_m2": 6.04, "asymmetry": 0.05, "isotope": "55Mn", "quadrupole_coupling_size_MHz": 48.2, "highest_NQR_line_MHz": 14.5}, "I1": {"Vzz_1e21_V_per_m2": 38.3, "asymmetry": 0.98, "isotope": "127I", "quadrupole_coupling_size_MHz": 636, "highest_NQR_line_MHz": 169}, "I2": {"Vzz_1e21_V_per_m2": 114, "asymmetry": 0.29, "Vzz_axis": "towards a neighbouring I", "isotope": "127I", "quadrupole_coupling_size_MHz": 1897, "highest_NQR_line_MHz": 560}, "I3": {"Vzz_1e21_V_per_m2": -24.9, "asymmetry": 0.44, "Vzz_axis": "at 89° to its shortest bond (to Mn)", "isotope": "127I", "quadrupole_coupling_size_MHz": 415, "highest_NQR_line_MHz": 120}}}, "ground_state": {"method": "r²SCAN+U+rVV10", "program": "dft", "energy_above_hull_meV_per_atom": 127, "magnetic_order": "antiferromagnetic"}, "notes_on_the_results": {"notes": ["By Löwdin's projections, I1's p orbital along the axis of Vzz holds 1.61 electrons, and the two across it 1.88 each on average; I2's p orbital along the axis of Vzz holds 1.20 electrons, and the two across it 1.93 each on average; I3's p orbital along the axis of Vzz holds 1.93 electrons, and the two across it 1.75 each on average. These counts move charge from anions to cations, so they compare only between sites with like neighbours, and to about 0.03 electron. In our tests such counts followed large changes of a gradient, but not always those of about 10%.", "Where the asymmetry is near 1, Vzz's sign and axis say little.", "The remaining notes are on the crystal's structure and ground state.", "The ground state's band edges weren't searched for again with spin–orbit coupling, so its gap with that may be too wide."]}, "run_times": {"this_property": ["r²SCAN+U+rVV10 single point with electric field gradients (22 atoms, 45 k-points, spin-polarised): 93 s on 16 vCPUs (Intel Xeon).", "r²SCAN+U+rVV10 single point (22 atoms, 45 k-points, spin-polarised): 85 s on 16 vCPUs (Intel Xeon).", "Together these used 47 vCPU-minutes."]}}